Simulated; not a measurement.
{"formula": "Sr3SbBr3", "space_group": "Pm-3m", "property": "refractive index and optical absorption", "method": {"name": "r²SCAN+rVV10 by independent particles, moved to HSE06's gap, without excitons, local fields, phonons or spin–orbit coupling", "program": "dft", "known_error": "In our tests on 54 crystals with direct gaps over 1.2 eV, it missed the refractive index measured below the gap by 3% on average, while Abbe numbers were about a quarter too high, and absorption near the edge was often only half the measured."}, "notes": ["The onsets share the error of HSE06's gap. In our tests on 150 semiconductors to which it gave 1 to 4 eV, HSE06 missed the measured gap by 0.3 eV on average, and was up to about 1 eV too narrow in ionic ones.", "The remaining notes are on the crystal's structure and ground state.", "The gap in r²SCAN+rVV10 is typically 20 to 30% too narrow, by our tests.", "With spin–orbit coupling a gap in r²SCAN+rVV10 is usually too narrow, so it needn't be nearer the real one than the gap without."], "caution": "Some of these results are doubtful; see the notes after them.", "structure": {"cell": {"a": 6.389}, "sites": [["Sr", "3c", 0, 0.5, 0.5], ["Sb", "1b", 0.5, 0.5, 0.5], ["Br", "3d", 0.5, 0, 0]], "relaxed_in": "r²SCAN+rVV10", "starting_structure": "a calculated one, made by putting other elements into a structure from the Materials Project or the Crystallography Open Database and relaxing it with the learned potential PET-OMat"}, "values": {"refractive_index_at_long_wavelengths": 2.1, "electronic_permittivity": 4.4, "refractive_index_at_589_nm": 2.37, "abbe_number": null, "onset_of_direct_absorption_at_1_per_μm_eV": 2.24, "onset_above_band_gap_eV": 0.0, "onset_of_direct_absorption_at_10_per_μm_eV": 2.67, "direct_absorption_at_589_nm_per_μm": 0, "efficiency_of_an_ideal_solar_cell_0.5_μm_thick_by_direct_absorption_percent": 17.4}, "ground_state": {"method": "r²SCAN+rVV10", "program": "dft", "energy_above_hull_meV_per_atom": 17, "magnetic_order": "none"}, "notes_on_the_results": {"notes": ["Every transition is moved up by 0.41 eV, which makes the least direct gap 2.24 eV, as in HSE06. That is also its band gap.", "The transition across r²SCAN+rVV10's least direct gap, at Γ, is allowed: its Kane energy 2|p|²/m is 2.10 eV, as a mean over polarisations. Several states lie at each end, and the Kane energy is summed over those at one end.", "Up to 9 eV, the mean ε₂, smoothed by 0.1 eV, has 5 peaks, of which the lowest in energy and the most prominent are 2.9 at 3.0 eV, 4.2 at 5.3 eV, 4.2 at 6.3 eV and 4.6 at 7.2 eV.", "The index rises by 0.2297 from 656 to 486 nm, for an Abbe number of 6.0, which doesn't count, since the crystal absorbs at or near those wavelengths.", "Sunlight (AM1.5G) offers 9.9 mA/cm² above the band gap of 2.24 eV, of which a film 500 nm thick on a mirror, with no reflection at its front, absorbs 9.8. With only the radiative loss of a perfect absorber with that gap, a film's efficiency would be 17.4%.", "Spin–orbit coupling, which is left out, narrows the least direct gap by 0.17 eV, and may move the onsets by as much. The absorption at 589 nm could then be much stronger."]}, "run_times": {"this_property": ["HSE06 single point (7 atoms, 32 k-points): 6 s on 16 vCPUs (AMD EPYC).", "r²SCAN+rVV10 single point with independent-particle optics (7 atoms, 54 k-points, 93 bands, k·p interpolation between the k-points): 29 s on 4 vCPUs (Intel Xeon).", "r²SCAN+rVV10 single point with independent-particle optics (7 atoms, 54 k-points, 1 k-point for the optics, 31 empty bands): 12 s on 4 vCPUs (Intel Xeon).", "Together these used 4.3 vCPU-minutes."]}}